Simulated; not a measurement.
{"formula": "LiTa3O8", "space_group": "C2/c", "property": "orbital make-up of the electronic states", "method": {"name": "r²SCAN, with Löwdin's projections of the states", "program": "our DFT code", "known_error": "In our tests on 61 crystals, our DFT code and VASP agreed within 0.05 eV on a centre and 1 point on a share nine times in ten, but another choice of orbitals often changes a share by 10 to 60% of itself, and typically moves a centre by 0.1 eV, or by 0.3 for an early metal's d and 0.7 for a metal's p."}, "notes": ["Our DFT code projects the states on free atoms' orbitals, made orthogonal by Löwdin's method, and our own script averages over energy, so counts and shares are approximate.", "A shell's centre is the mean energy of the middle 80% of its filled states, over all its element's atoms, and its marks are the means around their 10% and 90% points. Its count includes its share of the bonds, so a formally empty shell has one too.", "What a shell has below the lowest energy that is counted, as in the 2s bands of N, O and F, is left out, so its count can be short.", "Energies are from the valence-band top, and states are counted down to −12 eV. A shell may have gaps between its marks, so its centre is a mean and needn't be a level. Weight in a distant band can pull a mark far out, and the centre too.", "The shares of the highest filled and the lowest empty state are means over any states that are degenerate with them. Those within 0.3 eV can differ, since a flatter band nearby can outweigh that state.", "The rest of the states lies in shells that aren't named, such as most elements' outer s, or in no orbital, as between the atoms. Most metals' empty p shells aren't projected on, so their neighbours' counts and shares take in part of that weight.", "These states are calculated without spin–orbit coupling, which would split Ta 5d.", "The remaining notes are on the crystal's structure and ground state.", "In a wide-gap oxide of Ti, V, Nb, Ta, Mo or W, the gap in r²SCAN is typically 0 to 15% below the measured edge of absorption, by our tests."], "caution": "The crystal's structure or ground state is in some doubt; see the notes after the results.", "values": {"filled_shells": {"Ta 5d": {"electrons_per_atom": 2.3, "centre_eV": -3.59, "lower_mark_eV": -5.0, "upper_mark_eV": -1.4}, "O 2p": {"electrons_per_atom": 4.9, "centre_eV": -2.24, "lower_mark_eV": -4.7, "upper_mark_eV": -0.5}}, "shares_within_0.3_eV_of_the_valence_band_top_percent": {"O 2p": 97, "Ta 5d": 2, "the rest": 1}, "shares_within_0.3_eV_of_the_conduction_band_bottom_percent": {"Ta 5d": 89, "O 2p": 9, "the rest": 3}, "shares_of_the_highest_filled_state_percent": {"O 2p": 99, "the rest": 1}, "shares_of_the_lowest_empty_state_percent": {"Ta 5d": 93, "O 2p": 6, "the rest": 2}}, "structure": {"cell": {"a": 9.429, "b": 11.564, "c": 5.044, "beta": 90.94}, "sites": [["Li", "4e", 0, 0.1572, 0.25], ["Ta", "4e", 0, 0.6692, 0.25], ["Ta", "8f", 0.2406, 0.0868, 0.7463], ["O", "8f", 0.1167, 0.197, 0.6048], ["O", "8f", 0.1165, 0.3219, 0.0754], ["O", "8f", 0.1325, 0.4366, 0.5818], ["O", "8f", 0.1461, 0.0491, 0.064]], "relaxed_in": "r²SCAN", "starting_structure": "a calculated one from the Materials Project"}, "ground_state": {"method": "r²SCAN", "program": "our DFT code", "energy_above_hull_meV_per_atom": 0, "magnetic_order": "none"}, "notes_on_the_results": {"notes": ["The remaining notes are on the crystal's structure and ground state.", "Learned potentials relaxed some other structures of this formula and put them higher, and DFT didn't calculate them, so one may still be lower."]}, "run_times": {"this_property": ["Our DFT code, r²SCAN single point with density of states (24 atoms, 80 k-points, 704-point k-mesh for the density of states): 49 s on 16 vCPUs (Intel Xeon)."]}}